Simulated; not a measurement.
{"formula": "Pd8SbTe2", "space_group": "C2/m", "property": "relaxed structure and formation energy", "method": {"name": "r²SCAN", "program": "our DFT code", "known_error": "On compounds other than oxides and halides in our tests, it missed measured formation enthalpies by 0.06 eV per atom and volumes by 1.6% on average. Its competing phases and elements may have used any of our builds. Put on one zero, their energies agreed within 0.13 meV per atom in nine of ten, but about one magnetic run in fifty ended in another state."}, "notes": ["The values with spin–orbit coupling rest on a further run, with no atom moved. All the others leave it out. In our tests on six compounds, our DFT code and VASP differed by 0.01 eV per atom on average in the coupling's effect on the formation energy.", "The hull is built from a list of measured and predicted phases of these elements, in the same method. Most of those were relaxed by a learned potential and then loosely by DFT, which in a few left the potential's cell as it was.", "In our tests the cohesive energies of 22 transition metals missed by 0.4 eV per atom on average, and a compound carries its elements' errors in proportion.", "The states at the Fermi level are averaged over about 0.1 eV.", "A label such as Pd1 counts that element's sites, in the structure's order.", "The formation energy is relative to fcc Pd (ferromagnetic in r²SCAN, unlike the real metal; the moments lower that metal by about 10 meV per Pd atom), rhombohedral Sb and trigonal Te.", "Our list of phases has no other structure of this formula, so none was compared."], "values": {"formation_energy_eV_per_atom": -0.321, "energy_above_hull_meV_per_atom": 32, "cohesive_energy_eV_per_atom": 3.95, "band_gap_eV": 0.0, "states_at_fermi_level_per_eV_per_atom": 0.38, "unenhanced_sommerfeld_coefficient_mJ_per_K2_per_mol_of_atoms": 0.91, "density_g_per_cm3": 10.78, "volume_Å3_per_atom": 17.2, "magnetic_order": "none", "formation_energy_with_spin_orbit_eV_per_atom": -0.309, "band_gap_with_spin_orbit_eV": 0.0, "states_at_fermi_level_with_spin_orbit_per_eV_per_atom": 0.39, "dimensions_of_bonding": 3, "is_polar": false, "nearest_neighbours_Å": {"Pd–Te": 2.61, "Pd–Sb": 2.71}, "neighbours": {"Pd1": "1 Sb at 2.71 Å, 3 Te (2 at 2.74 and 1 at 3.62 Å) and 8 Pd at 2.80 to 3.05 Å", "Pd2": "3 Te at 2.74 Å, 8 Pd at 2.85 to 3.07 Å and 1 Sb at 2.85 Å", "Pd3": "3 Te (1 at 2.73 and 2 at 3.15 Å), 7 Pd at 2.83 to 3.07 Å and 2 Sb at 3.01 Å [1 more Te at 3.70 Å]", "Pd4": "1 Te at 2.61 Å, 2 Sb at 2.77 Å and 9 Pd at 2.80 to 3.05 Å", "Sb": "12 Pd at 2.71 to 3.01 Å [cuboctahedron]", "Te": "12 Pd (7 at 2.61 to 2.74, 2 at 3.15 and 3 at 3.62 to 3.70 Å)"}, "lowest_mixture_of_other_formulas": [{"formula": "Pd5Sb", "space_group": "C2/m", "share_of_atoms": 0.545, "formation_energy_eV_per_atom": -0.315, "structure_is_by_analogy": true}, {"formula": "Pd3Te2", "space_group": "R32", "share_of_atoms": 0.455, "formation_energy_eV_per_atom": -0.398, "structure_is_from": "OQMD"}], "energy_above_that_mixture_meV_per_atom": 32}, "structure": {"cell": {"a": 15.19, "b": 4.176, "c": 6.263, "beta": 107.67}, "sites": [["Pd", "4i", 0.0856, 0, 0.4472], ["Pd", "4i", 0.1767, 0, 0.9274], ["Pd", "4i", 0.3562, 0, 0.7974], ["Pd", "4i", 0.4644, 0, 0.2533], ["Sb", "2a", 0, 0, 0], ["Te", "4i", 0.3067, 0, 0.3401]], "relaxed_in": "r²SCAN", "before_relaxation": {"source": "a calculated one from the Alexandria database", "space_group": "C2/m", "cell": {"a": 15.173, "b": 4.206, "c": 6.319, "beta": 107.16}, "sites": [["Pd", "4i", 0.0863, 0, 0.4465], ["Pd", "4i", 0.1758, 0, 0.9238], ["Pd", "4i", 0.3519, 0, 0.7942], ["Pd", "4i", 0.4646, 0, 0.2524], ["Sb", "2a", 0, 0, 0], ["Te", "4i", 0.3039, 0, 0.3396]]}}, "notes_on_the_results": {"notes": ["DFT reaches this structure both by itself and after a learned potential has taken the relaxation's first steps. No distortion of lower symmetry was looked for, except any that an order of spins or orbitals brings, so the crystal may be unstable against one.", "Through their 3 Te, Pd1 and Pd3 each share a face with 1 Pd, edges with 5 Pd, and corners with 14 Pd (Pd–Te–Pd 57 to 179°). Through its 3 Te, Pd2 shares edges with 4 Pd, and corners with 19 Pd (Pd–Te–Pd 57 to 152°). Through its 1 Te, Pd4 shares corners with 9 Pd (Pd–Te–Pd 67 to 179°). That count leaves out Sb.", "No lower state came from starting with parallel spins."]}, "run_times": {"relaxation_and_ground_state": ["The learned potential PET-MAD, first guess at the structure, which DFT may not use (11 atoms): 10 s on 4 vCPUs (AMD EPYC).", "Our DFT code, r²SCAN single point, 6 runs (11 atoms): from 10 s (200 k-points, light settings) to 77 s (512 k-points) on 4 vCPUs, summing to 2.8 min.", "Our DFT code, r²SCAN relaxation, 2 runs (11 atoms): 12 s (100 k-points, 4 steps) and 85 s (200 k-points, 8 steps) on 4 vCPUs (Intel Xeon 6975P-C).", "Our DFT code, r²SCAN single point with band energies (11 atoms, 240 k-points, bands at 348 k-points): 3 s on one H100 GPU.", "Our DFT code, r²SCAN single point with density of states (11 atoms, 135 k-points, 1,080-point k-mesh for the density of states): 54 s on 4 vCPUs (Intel Xeon Platinum 8375C).", "Our DFT code, r²SCAN+SOC single point with density of states (11 atoms, 135 k-points, 1,080-point k-mesh for the density of states): 64 s on 16 vCPUs (AMD EPYC).", "Together these used 39 vCPU-minutes and 3 s of an H100."]}}